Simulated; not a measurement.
{"formula": "Nb5H4", "space_group": "I4/m", "property": "plasma frequency and Fermi velocity", "method": {"name": "r²SCAN", "program": "The DFT code and BoltzTraP2 26.3.1", "known_error": "In our tests on 28 metals, its plasma frequencies missed the measured ones by 13% in the median and were mostly too high, most of all in the magnets Fe and FeSn, at 1.7 and 2.6 times the measured."}, "notes": ["BoltzTraP2 interpolated the bands from 294 irreducible k-points. The sums over the Fermi surface are at 300 K, without spin–orbit coupling. The plasma frequency is Drude's, unscreened. All electrons are taken to have one mean free path λ, which isn't calculated. Correlations that make electrons heavier are left out."], "values": {"plasma_frequency_eV": 4.12, "rms_fermi_velocity_1e5_m_per_s": 6.08, "resistivity_times_mean_free_path_1e-16_ohm_m2": 19.6, "lowest_plasma_frequency_eV": 4.07, "highest_plasma_frequency_eV": 4.14, "resistivity_times_mean_free_path_along_best_axis_1e-16_ohm_m2": 19.4, "resistivity_times_mean_free_path_along_worst_axis_1e-16_ohm_m2": 20.1}, "structure": {"cell": {"a": 7.683, "c": 3.447}, "sites": [["Nb", "2a", 0, 0, 0], ["Nb", "8h", 0.201, 0.4004, 0], ["H", "8h", 0.0006, 0.7487, 0]], "relaxed_in": "r²SCAN", "starting_structure": "a calculated one from the Alexandria database"}, "ground_state": {"method": "r²SCAN", "program": "dft", "energy_above_hull_meV_per_atom": 27, "magnetic_order": "none"}, "notes_on_the_results": {"notes": ["The plasma frequency is 4.14 eV in the ab plane and 4.07 along c, with a root mean square of 4.12. On their own k-mesh, these sums have 0.20 states per eV and atom at the Fermi level.", "The resistivity times λ is 19.4 × 10⁻¹⁶ Ω m² in the ab plane and 20.1 along c, with a harmonic mean of 19.6."]}, "run_times": {"this_property": ["r²SCAN single point with band energies (9 atoms, 648 k-points, bands at 96 k-points): 15 s on 4 vCPUs (Intel Xeon).", "r²SCAN single point with band energies, 2 runs (9 atoms, 648 k-points): 9 s (bands at 294 k-points) and 11 s (bands at 320 k-points) on 16 vCPUs (Intel Xeon).", "BoltzTraP2, band interpolation and Boltzmann transport, 2 runs (9 atoms, 6 bands): 7 s (294 irreducible k-points) and 9 s (96 irreducible k-points) on 4 vCPUs (AMD EPYC).", "Together these used 7.4 vCPU-minutes."]}}